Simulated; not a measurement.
{"formula": "SrZnSb2", "space_group": "Pnma", "property": "electric field gradients and quadrupole couplings", "method": {"name": "r²SCAN+rVV10", "program": "dft", "known_error": "In our tests on 74 crystals, 83 quadrupole couplings of various elements lay typically 10% from the measured ones, and within 25% four times in five, though small ones can be far off."}, "notes": ["The gradients are for atoms at rest. Vzz is the tensor's principal value of largest size. A coupling is the size of eQVzz/h, for the isotope's tabulated quadrupole moment Q (Stone, IAEA, INDC(NDS)-0833, 2021). A site's number counts its element's sites in the structure's order.", "Spin–orbit coupling is left out, which can move the gradients at and beside Sb. In our tests it moved some heavy elements' by next to nothing, and Bi's in Bi₂Se₃ by over half."], "caution": "Some of these results are doubtful; see the notes after them.", "structure": {"cell": {"a": 22.764, "b": 4.381, "c": 4.428}, "sites": [["Sr", "4c", 0.1162, 0.25, 0.2267], ["Zn", "4c", 0.2501, 0.25, 0.7261], ["Sb", "4c", 0.0013, 0.25, 0.7181], ["Sb", "4c", 0.3223, 0.25, 0.2265]], "relaxed_in": "r²SCAN+rVV10", "starting_structure": "a measured one from the Crystallography Open Database"}, "values": {"sites": {"Sr": {"Vzz_1e21_V_per_m2": 0.82, "asymmetry": 0.71, "isotope": "87Sr", "quadrupole_coupling_size_MHz": 6.04, "highest_NQR_line_MHz": 0.965}, "Zn": {"Vzz_1e21_V_per_m2": -1.31, "asymmetry": 0.37, "isotope": "67Zn", "quadrupole_coupling_size_MHz": 3.87, "highest_NQR_line_MHz": 1.13}, "Sb1": {"Vzz_1e21_V_per_m2": -45.0, "asymmetry": 0.16, "Vzz_axis": "along a", "isotope": "121Sb", "quadrupole_coupling_size_MHz": 591, "highest_NQR_line_MHz": 177}, "Sb2": {"Vzz_1e21_V_per_m2": 1.08, "asymmetry": 0.14, "Vzz_axis": "along c", "isotope": "121Sb", "quadrupole_coupling_size_MHz": 14.2, "highest_NQR_line_MHz": 4.23}}}, "ground_state": {"method": "r²SCAN+rVV10", "program": "dft", "energy_above_hull_meV_per_atom": 0, "magnetic_order": "none"}, "notes_on_the_results": {"notes": ["By Löwdin's projections, Sb1's p orbital along the axis of Vzz holds 1.47 electrons, and the two across it 0.98 each on average; Sb2's p orbital along the axis of Vzz holds 1.42 electrons, and the two across it 1.44 each on average. These counts move charge from anions to cations, so they compare only between sites with like neighbours, and to about 0.03 electron. In our tests such counts followed large changes of a gradient, but not always those of about 10%.", "At Sr and Zn, a coarser mesh of k-points may change the gradient by up to a quarter, or by 0.04 × 10²¹ V/m² where it is small.", "The remaining notes are on the crystal's structure and ground state.", "The ground state's bands, in r²SCAN+rVV10, touch or overlap only slightly, and that functional can close a real gap."]}, "run_times": {"this_property": ["r²SCAN+rVV10 single point with electric field gradients, 2 runs (16 atoms): 18 s (252 k-points) and 29 s (400 k-points) on 16 vCPUs (AMD EPYC).", "r²SCAN+rVV10 single point (16 atoms, 252 k-points): 17 s on 16 vCPUs (AMD EPYC).", "Together these used 17 vCPU-minutes."]}}